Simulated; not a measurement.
{"formula": "Sr2MnPdO6", "space_group": "R-3m", "property": "orbital make-up of the electronic states", "method": {"name": "r²SCAN+U (U = 1.7 eV on Mn), with Löwdin's projections of the states", "program": "our DFT code", "known_error": "In our tests on eleven compounds of Cr to Ni, VASP's U, which acts on other orbitals than our DFT code's, gave the d states 1 to 9 points more of the valence edge, in one made the lowest empty state another band's, and moved the d states' centre up by up to 0.4 eV and the anion's p down by up to 0.6 in the five where those were compared, while another choice of orbitals often changes a share by 10 to 60% of itself."}, "notes": ["Our DFT code projects the states on free atoms' orbitals, made orthogonal by Löwdin's method, and our own script averages over energy, so counts and shares are approximate.", "A shell's centre is the mean energy of the middle 80% of its filled states, over all its element's atoms, and its marks are the means around their 10% and 90% points. Its count includes its share of the bonds, so a formally empty shell has one too.", "What a shell has below the lowest energy that is counted, as in the 2s bands of N, O and F, is left out, so its count can be short.", "Energies are from the valence-band top, and states are counted down to −12 eV. A shell may have gaps between its marks, so its centre is a mean and needn't be a level. Weight in a distant band can pull a mark far out, and the centre too.", "The U lowers the filled states of the shell that it acts on and raises the empty ones, so these figures depend on its size.", "The shares of the highest filled and the lowest empty state are means over any states that are degenerate with them. Those within 0.3 eV can differ, since a flatter band nearby can outweigh that state.", "The rest of the states lies in shells that aren't named, such as most elements' outer s, or in no orbital, as between the atoms. Most metals' empty p shells aren't projected on, so their neighbours' counts and shares take in part of that weight.", "The empty d shell of Sr is projected on for the shares, and not for the counts.", "The d shell of Sr is wide enough to take in part of the neighbours' states, so its weight in the filled states can be too high.", "The remaining notes are on the crystal's structure and ground state.", "In our tests on oxides, the gap in r²SCAN with a U missed measured ones by 0.5 eV on average, and was about as often too wide as too narrow.", "r²SCAN+U can choose the wrong magnetic order, or give one to a crystal that really has none."], "values": {"filled_shells": {"Mn 3d": {"electrons_per_atom": 4.8, "centre_eV": -4.19, "lower_mark_eV": -6.2, "upper_mark_eV": -1.3}, "Pd 4d": {"electrons_per_atom": 7.8, "centre_eV": -4.26, "lower_mark_eV": -6.2, "upper_mark_eV": -0.6}, "O 2p": {"electrons_per_atom": 5.0, "centre_eV": -2.72, "lower_mark_eV": -5.7, "upper_mark_eV": -0.6}}, "shares_within_0.3_eV_of_the_valence_band_top_percent": {"O 2p": 72, "Pd 4d": 22, "Sr 4d": 3, "Mn 3d": 1, "the rest": 2}, "shares_within_0.3_eV_of_the_conduction_band_bottom_percent": {"O 2p": 37, "Mn 3d": 27, "Pd 4d": 26, "Sr 4d": 1, "the rest": 8}, "shares_of_the_highest_filled_state_percent": {"O 2p": 69, "Pd 4d": 24, "Mn 3d": 2, "Sr 4d": 2, "the rest": 2}, "shares_of_the_lowest_empty_state_percent": {"O 2p": 33, "Pd 4d": 29, "Mn 3d": 26, "Sr 4d": 1, "the rest": 11}}, "structure": {"cell": {"a": 5.517, "c": 28.199}, "sites": [["Sr", "6c", 0, 0, 0.1193], ["Sr", "6c", 0, 0, 0.2922], ["Mn", "3a", 0, 0, 0], ["Mn", "3b", 0, 0, 0.5], ["Pd", "6c", 0, 0, 0.411], ["O", "18h", 0.1588, 0.8412, 0.0395], ["O", "18h", 0.1554, 0.8446, 0.4576]], "relaxed_in": "r²SCAN+U (U = 1.7 eV on Mn)", "starting_structure": "a calculated one from the Alexandria database"}, "ground_state": {"method": "r²SCAN+U", "program": "our DFT code", "energy_above_hull_meV_per_atom": 58, "magnetic_order": "antiferromagnetic"}, "run_times": {"this_property": ["Our DFT code, r²SCAN+U single point with density of states, 2 runs (40 atoms, 72 k-points, 360-point k-mesh for the density of states, spin-polarised): 4.2 to 4.7 min each on 16 vCPUs (AMD EPYC).", "Of these, the runs added for the analysis of the shells (methods run: r²SCAN+U) used 67 vCPU-minutes.", "Of these, the runs added for the analysis of the band edges (methods run: r²SCAN+U) used 75 vCPU-minutes.", "A calculation may also rest on runs that weren't added for it."]}}